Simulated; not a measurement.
{"formula": "ZrFeAs", "space_group": "Pnma", "property": "magnetic ordering temperature, exchange couplings and magnons", "method": {"name": "r²SCAN linear response, with a classical Monte Carlo", "program": "The DFT code and UppASD 6.0.2"}, "notes": ["These values belong to the calculated collinear order, which may well not be the real one, and another order would have others.", "The spins are turned slightly, with all the electrons free to relax, and the energy is mapped on E = −Σ J e·e over pairs of unit vectors, so a positive J favours parallel spins.", "The Curie–Weiss temperature is much rougher than an ordering temperature, and can have the wrong sign where couplings compete.", "A coupling's neighbours are the number of such pairs that an atom of its first site has, on average.", "The remaining notes are on the crystal's structure and ground state.", "r²SCAN puts the magnetic metals Cr, Fe and Co too low in energy beside many of their compounds, so one that has been made can seem unstable, most of all where that element is among its competing phases.", "r²SCAN can give a metal moments that are too large, or that the real one lacks, and can choose the wrong order."], "caution": "Some of these results are doubtful; see the notes after them.", "structure": {"cell": {"a": 6.601, "b": 3.711, "c": 7.845}, "sites": [["Zr", "4c", 0.0387, 0.25, 0.1695], ["Fe", "4c", 0.1278, 0.25, 0.5583], ["As", "4c", 0.2616, 0.25, 0.8681]], "relaxed_in": "r²SCAN", "starting_structure": "a calculated one from the Materials Project"}, "values": {"neel_temperature_K": 553, "mean_field_temperature_K": 1080, "curie_weiss_temperature_K": 699, "model_keeps_the_order": true, "magnon_bandwidth_meV": 428, "fastest_magnon_speed_km_per_s": 35, "slowest_magnon_speed_km_per_s": 17, "mean_spins_with_what_they_induce_μB": {"Fe": 2.4}, "chief_couplings": [{"pair": "Fe–Fe", "distance_Å": 2.67, "neighbours": 2, "spins": "parallel", "J_meV": 105.1}, {"pair": "Fe–Fe", "distance_Å": 3.71, "neighbours": 2, "spins": "parallel", "J_meV": 12.2}, {"pair": "Fe–Fe", "distance_Å": 4.46, "neighbours": 2, "spins": "opposed", "J_meV": -14.7}, {"pair": "Fe–Fe", "distance_Å": 4.63, "neighbours": 4, "spins": "opposed", "J_meV": 11.9}, {"pair": "Fe–Fe", "distance_Å": 5.33, "neighbours": 2, "spins": "parallel", "J_meV": 9.3}, {"pair": "Fe–Fe", "distance_Å": 5.81, "neighbours": 4, "spins": "opposed", "J_meV": -13.7}]}, "ground_state": {"method": "r²SCAN", "program": "dft", "energy_above_hull_meV_per_atom": 117, "magnetic_order": "antiferromagnetic"}, "notes_on_the_results": {"notes": ["In this calculation it is a metal.", "All of one atom's couplings add up to: Fe +279 meV. In such a sum each counts as positive where it favours this order. The model fades them out between 12 and 24 Å, and each sum is of the faded ones, though the chief couplings are given whole. In the model, parallel spins lie 49 meV per spin above this order, with the structure held.", "In the model this order is stable against every small turn, so no spiral, canting or other order lies lower.", "Couplings that oppose this order cancel 32% of those that favour it. The Monte Carlo's figure is sensitive to errors in that share.", "The magnons are from linear spin-wave theory without anisotropy. The higher magnons would be broadened by the electrons' spin flips.", "The response is on a k-mesh of 500 points, with a smearing of 0.1 eV.", "A metal's distant couplings converge slowly. In our test on 142 metals of up to 16 atoms, by the force theorem, a k-mesh 1.5 times as fine, with the couplings faded out by 36 Å, changed the mean-field temperature by a median 1%. It changed those stiffnesses and magnon speeds that we would give as values by a median 3%, and one in ten by over 14%, and it reversed the order's stability against small turns in 9 of the metals."]}, "run_times": {"this_property": ["r²SCAN single point (12 atoms, 84 k-points, spin-polarised, light settings): 24 s on 4 vCPUs (Intel Xeon).", "r²SCAN single point with exchange couplings (12 atoms, 500 k-points, spin-polarised): 12 min on 16 vCPUs (Intel Xeon).", "UppASD, classical Heisenberg Monte Carlo temperature scan with the model's ground state and spin waves (4 spins and 2,392 couplings per cell, supercells of some thousands of spins): 5.2 min on 4 vCPUs (AMD EPYC).", "Together these used 3.5 vCPU-hours."]}}